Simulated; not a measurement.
{"formula": "MnPt3", "space_group": "Pm-3m", "property": "plasma frequency and Fermi velocity", "method": {"name": "r²SCAN", "program": "The DFT code and BoltzTraP2 26.3.1", "known_error": "In our tests on 28 metals, its plasma frequencies missed the measured ones by 13% in the median and were mostly too high, most of all in the magnets Fe and FeSn, at 1.7 and 2.6 times the measured."}, "notes": ["BoltzTraP2 interpolated the bands from 330 irreducible k-points. The sums over the Fermi surface are at 300 K, without spin–orbit coupling. The plasma frequency is Drude's, unscreened. All electrons are taken to have one mean free path λ, which isn't calculated. Correlations that make electrons heavier are left out.", "These are the figures of the magnetic order that is given, and can change much with that order.", "The remaining notes are on the crystal's structure and ground state.", "r²SCAN can give a metal moments that are too large, or that the real one lacks, and can choose the wrong order."], "caution": "The crystal's structure or ground state is in some doubt; see the notes after the results.", "structure": {"cell": {"a": 3.909}, "sites": [["Mn", "1a", 0, 0, 0], ["Pt", "3c", 0, 0.5, 0.5]], "relaxed_in": "r²SCAN", "starting_structure": "a measured one from the Crystallography Open Database"}, "values": {"plasma_frequency_eV": 6.06, "rms_fermi_velocity_1e5_m_per_s": 5.38, "resistivity_times_mean_free_path_1e-16_ohm_m2": 7.94, "spin_polarisation_of_current_percent": 23}, "ground_state": {"method": "r²SCAN", "program": "dft", "energy_above_hull_meV_per_atom": 0, "magnetic_order": "ferromagnetic"}, "notes_on_the_results": {"notes": ["The mean plasma frequency is 4.76 eV for the majority spin and 3.76 eV for the minority spin, which add in squares. In these sums the two spins have 0.45 and 0.28 states per eV and atom, with root-mean-square velocities of 5.37 and 5.38 × 10⁵ m/s. With one relaxation time, the current's spin polarisation is 23%, in favour of the majority spin.", "The remaining notes are on the crystal's structure and ground state.", "Learned potentials relaxed some other structures of this formula and put them higher, and DFT didn't calculate them, so one may still be lower."]}, "run_times": {"this_property": ["r²SCAN single point with band energies, 4 runs (4 atoms, 3,456 k-points, spin-polarised): from 42 s (bands at 320 k-points) to 50 s (bands at 140 k-points) on 4 vCPUs, summing to 3.1 min.", "r²SCAN single point with band energies (4 atoms, 3,456 k-points, bands at 330 k-points, spin-polarised): 14 s on 16 vCPUs (AMD EPYC).", "BoltzTraP2, band interpolation and Boltzmann transport, 3 runs (4 atoms): from 23 s (12 bands, 60 irreducible k-points) to 39 s (14 bands, 330 irreducible k-points) on 4 vCPUs (AMD EPYC), summing to 87 s.", "Together these used 22 vCPU-minutes."]}}